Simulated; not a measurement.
{"film": "amorphous In–Zn oxide (In:Zn = 1:1)", "defect": "an oxygen vacancy", "method": "Plane-wave PAW DFT in VASP 6.6.1, with the potentials In_d, Ga_d_GW, Zn, O and H, at 450 eV, in a periodic amorphous cell of about 72 metal atoms, made self-consistent at the one k-point (¼, ¼, ¼). Each run begins with a rough one in PBEsol, which in a charged cell gives a BRMIX warning, as it starts from neutral atoms. Every run is a single point at a structure that r²SCAN relaxed in our DFT code, in a cell that a learned potential had quenched. A defect's structure is a minimum from a search about one site. It needn't be the lowest there, nor its charge the stable one. The cell has one defect for about 100 O, and a uniform background cancels any charge. Its O are matched to the perfect film's by the least movement, which also names any vacant site, and a distance from the defect is from the nearest of that site and its H. r²SCAN and LAK are meta-GGAs, and HSE06 is a screened hybrid. A shift is a core electron's binding energy, as XPS sees it, less its element's mean in the perfect cell. An initial-state shift has no hole, and is that of the depth of r²SCAN's 1s level, for the metals too. A shift with the hole comes from the cost in total energy of taking an electron from one atom's O 1s, In 3d, Ga 2p or Zn 2p shell and out of the cell, while the valence electrons relax, without spin, and the atoms and the other core electrons are held. That cost less the 1s level's depth is set against its mean over eight O, or two atoms of that metal, drawn at random from the perfect cell, and the difference is added to the initial-state shift. A defect's cell is aligned with the perfect one on the levels of the half of the atoms that lie furthest from the defect. The atoms described are any hydroxyl's O, the nearest metal to any H on metal and, where electrons are trapped, the nearby metal or pair of metals whose spheres gain most s electrons in r²SCAN. Beside an H, those must also match the metals that hold the electrons in our DFT code. If that leaves no O or no metal, the most changed one is added, which is that within 4 Å whose 1s level the defect moves most, up or down. In, Ga and Zn count as bonded to O within 2.65, 2.35 and 2.5 Å, and to H within 2.45, 2.2 and 2.25, and H to O within 1.3.", "film's_making": "The film is modelled by 7 cubic, periodic and stoichiometric cells of 162 atoms, with no surface and no hydrogen of their own. A learned potential cooled each from a melt, at 10 K/ps from 1,900 to 700 K, at no pressure. 5 more of this film's cells were dropped for beginning to crystallise. r²SCAN relaxed the cells to zero pressure, though a cube keeps a shear stress of about 1 GPa, and aged them: it put a vacancy (neutral, and +2) or a proton at each O, or a hydride beside each metal atom, relaxed, undid that and relaxed again, and kept any form that was over 0.04 eV lower with no O–O or metal–metal bond. A wider search can still find lower ones. A sputtered or ALD film isn't made so, and its structure may differ.", "known_errors": "An initial-state shift can have the wrong sign beside a defect: in our first 450 or so defects, r²SCAN's hole added 0.4 to 1.0 eV at a hydroxyl, and took 0.3 to 1.0 eV from a metal with trapped electrons, 0.2 ± 0.1 from a hydride's metal and 0.1 ± 0.2 from an O beside a vacancy. Beside a charged defect that was alone, with no free carriers, the shifts would be roughly 0.2 eV higher for each positive charge and lower for each negative one, which can be 100% of them, and that isn't added. The few drawn atoms leave the zero of the shifts with a hole unsure by about 0.04 eV, or 8% of a shift of 0.5 eV. In five defects' cells, a cutoff of 600 eV or four k-points moved r²SCAN's shifts by at most 0.01 eV, or 2% of their mean size. Between gases, such shifts were within about 5% of those of PySCF with all electrons, though each metal had only two or three gases. No larger cell was tried, and no second code has repeated a film.", "lab_check": "Against hydroxyls' measured O 1s shifts in eight crystalline hydroxides and oxyhydroxides, r²SCAN's were 14% (0.16 eV) off on average, mostly too small, which passes our bar of 25%. LAK's and HSE06's were 12% off. In amorphous InGaZnO₄, ZnGa₂O₄ and ZnAl₂O₄, seven separations of O 1s from a metal's line, less the same in that metal's own oxide, were 92% (0.23 eV) off in r²SCAN, which misses that bar, though the sources themselves scatter by 0.1 to 0.3 eV. The shifts of metal–metal bonds in GaSe and InSe had the right sign and were 33% too small, but are too few for a test. No shift at a vacancy or a hydride was checked.", "series": "XPS shifts: oxygen vacancies in amorphous In–Zn oxide (In:Zn = 1:1)", "cell": {"name": "cell 4, site 161", "atoms_with_no_defect": "In36 Zn36 O90", "side_Å": 12.76, "film's_density_g/cm³": 6.32}, "charge": "0", "metals_about_the_vacant_site_in_the_perfect_film": "InZn3", "atoms_within_4_Å_of_the_defect_or_described_below,_by_their_numbers_in_this_cell,_xyz_in_Å": "the vacant site: 0.00 0.00 0.00; Zn 45: 0.10 -1.07 -1.11; Zn 53: -0.37 -0.80 1.47; Zn 64: 1.24 1.19 -0.09; O 137: 0.49 0.48 -2.29; O 158: -0.34 2.35 -0.29; Zn 54: -1.94 1.78 0.74; O 96: -1.86 0.45 2.08; O 99: 2.05 -1.83 1.15; O 120: -1.68 -1.86 -1.64; In 21: -1.28 1.57 -2.22; O 136: -2.86 1.17 -0.93; O 147: 3.03 0.60 -0.93; O 110: 1.61 -2.40 -1.48; Zn 37: -3.12 -0.77 -0.99; O 72: 2.40 2.31 1.04; O 150: -0.99 -2.95 1.57; In 33: 0.79 -3.40 0.40; O 74: 0.29 -1.21 3.31; In 35: 3.38 -1.53 -0.49", "about_this_form": ["In r²SCAN this form's highest filled level lies over the conduction edge or within 0.3 eV of it, so in a larger cell the band may take its electrons.", "The film doesn't go back once this defect is undone, so its changes include a lasting rearrangement."], "atoms": [{"line": "O 1s of atom 137", "is": "the most changed O within 4 Å", "neighbours_(and_how_many_O_each_metal_has)": "Zn at 1.99 Å (3 O), In at 2.08 Å (5 O), In at 2.11 Å (5 O), Zn at 2.42 Å (4 O)", "from_the_defect_Å": 2.39, "in_the_perfect_film": "Zn at 2.04 Å (5 O), In at 2.06 Å (5 O), In at 2.09 Å (5 O), Zn at 2.10 Å (5 O)", "moved_from_there_Å": 0.43, "initial-state_shift_in_r²SCAN_eV": 0.28, "of_which_the_change_from_the_perfect_film_eV": 0.21, "shift_with_the_hole_eV": {"r²SCAN": 0.08, "LAK": 0.05, "HSE06": 0.07}}, {"line": "Zn 2p of atom 45", "is": "a metal with a share of the trapped electrons", "neighbours": "O at 1.99, 2.01 and 2.05 Å; nearest metal Zn at 2.64 Å", "from_the_defect_Å": 1.55, "in_the_perfect_film": "O at 1.97, 2.02, 2.04, 2.04 and 2.37 Å; nearest metal Zn at 2.89 Å", "moved_from_there_Å": 0.55, "s_electrons_gained_in_r²SCAN": 0.08, "initial-state_shift_in_r²SCAN_eV": 0.86, "of_which_the_change_from_the_perfect_film_eV": 0.74, "shift_with_the_hole_eV": {"r²SCAN": 0.02, "LAK": -0.06, "HSE06": -0.1}}, {"line": "Zn 2p of atom 53", "is": "a metal with a share of the trapped electrons", "neighbours": "O at 2.00, 2.03 and 2.24 Å; nearest metal Zn at 2.64 Å", "from_the_defect_Å": 1.71, "in_the_perfect_film": "O at 1.92, 1.96, 1.97 and 2.12 Å; nearest metal In at 2.96 Å", "moved_from_there_Å": 0.33, "s_electrons_gained_in_r²SCAN": 0.06, "initial-state_shift_in_r²SCAN_eV": 0.69, "of_which_the_change_from_the_perfect_film_eV": 0.7, "shift_with_the_hole_eV": {"r²SCAN": -0.09, "LAK": -0.17, "HSE06": -0.21}}], "other_atoms_within_4_Å": {"columns": "the atom (and its neighbours), its distance from the defect in Å, its initial-state shift in r²SCAN, and the change in that from the perfect film, in eV", "rows": ["Zn 64 (4 O) 1.72 0.38 0.36", "O 158 (In2Zn2, was In3Zn) 2.39 -0.38 -0.08", "Zn 54 (4 O) 2.74 -0.22 -0.34", "O 96 (Zn4) 2.82 0.14 0.13", "O 99 (In3) 2.98 -0.03 -0.17", "O 120 (InZn3) 3.00 0.30 0.08", "In 21 (5 O) 3.00 0.11 0.04", "O 136 (InZn3) 3.22 0.35 0.01", "O 147 (In2Zn2) 3.22 0.19 0.03", "O 110 (In3Zn) 3.24 0.28 -0.13", "Zn 37 (4 O) 3.36 0.15 0.03", "O 72 (In3Zn) 3.49 -0.17 0.10", "O 150 (In3Zn) 3.49 -0.28 -0.15", "In 33 (5 O) 3.51 -0.15 -0.19", "O 74 (In2Zn2) 3.53 -0.05 -0.09", "In 35 (6 O) 3.74 -0.24 -0.16"]}, "initial-state_shifts_in_r²SCAN_of_the_cell's_89_O": {"mean_change_from_the_perfect_film_of_the_11_within_4_Å_eV": 0.0, "greatest_eV": {"here": 0.83, "at_the_same_sites_in_the_perfect_film": 0.67}, "number_over_+0.8_eV": {"here": 1, "at_the_same_sites_in_the_perfect_film": 0}}, "mean_seconds_for_one_hole_on_16_vCPUs,_with_the_last_two_starting_from_r²SCAN's_orbitals": {"the start in PBEsol": 204, "r²SCAN": 517, "LAK": 523, "HSE06": 2118}, "run_times": ["r²SCAN ground state, with core levels and field gradients, in VASP, 2 runs (161 to 162 atoms): 439 to 663 s each on 16 vCPUs (Intel Xeon).", "single points with a core hole in r²SCAN, then LAK, then HSE06, in VASP, 3 runs (161 atoms): 2,972 to 4,024 s each on 16 vCPUs (AMD EPYC, Intel Xeon).", "LAK ground state, with core levels and field gradients, in VASP (161 atoms): 755 s on 16 vCPUs (Intel Xeon).", "HSE06 ground state, with core levels and field gradients, in VASP (161 atoms): 1,907 s on 16 vCPUs (Intel Xeon)."]}